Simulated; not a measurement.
{"material": "amorphous SiO₂/largely crystalline HfO₂ with an oxide layer of 75% Pb and 25% Ce", "family": "dipole layers between amorphous silica and largely crystalline hafnia", "design": {"dopant": "Pb", "codopant": "Ce", "share": 25}, "added_cations_1e14_per_cm2": {"Ce": 1.81, "Pb": 5.44}, "method": "Learned potentials made this structure. NEP89 quenched the two films, and PET-MAD relaxed them, and then, with every mass set to 25 u, melted the middle of the stack at 5000 K, held it at 3200 K for 4.5 ps, cooled it to 1400 K in 9 ps and then to 100 K, and relaxed it. r²SCAN at 500 eV (PAW, Γ point, dipole correction) then relaxed it for up to 12 steps, towards 0.12 eV/Å. Atoms tagged 0 stayed where the potentials put them, and those tagged 2 moved as one body. The undoped stacks' and crystalline oxides' values were calculated beforehand in the DFT code, with the same PAW files. A threshold shift is the vacuum step of a blank, which is the same stack with a layer of HfO₂, less this stack's.", "check_against_measurements": "This method missed its check: for six elements, differences between mean shifts were 0.32 V off, where 0.25 was allowed and predicting no change gives 0.44. That supports a large change's direction, and not its size. The other quantities are unchecked. No measured shift was compared for Ce. No measured shift was compared for Pb.", "limits": "There is no silicon channel, gate metal or fixed charge, and the layer was put at the interface by hand. The potentials have no explicit long-range electrostatics. PET-MAD's energies favour large dipoles more than r²SCAN's do, so it probably exaggerates differences between layers. The slab's free faces can set its gap. The melt's height is fixed by an assumed volume for each oxide, which the added thickness mostly repeats.", "note": "This is one small glass. Its step scatters from glass to glass by 0.6 to 1.2 V, depending on the layer, so only the mean of many is a prediction. A state's shares are as the DFT code divides it among the atoms, and another division would give other shares.", "zero_of_the_shifts": "The blank only adds HfO₂ to HfO₂, which should shift nothing, yet its vacuum step lies 0.26 ± 0.05 V from that of the stack with no layer, for an unknown cause. So the zero of these shifts is unsure by about that much, and those from the blank were mostly more negative than the measured ones.", "threshold_shift_of_all_cells_V": {"mean": -0.707, "standard_error": 0.065, "cells": 122, "mean_from_the_stack_with_no_layer": -0.448}, "r2SCAN": {"vacuum_step_hafnia_less_silica_eV": -0.242, "slab_gap_eV": 1.325, "highest_filled_state_shares": {"O": 0.95, "Si": 0.0, "Hf": 0.04, "Pb": 0.0, "Ce": 0.0}, "lowest_empty_state_shares": {"O": 0.03, "Si": 0.0, "Hf": 0.0, "Pb": 0.0, "Ce": 0.96}, "threshold_shift_V": -0.554, "largest_force_left_eV_per_angstrom": 0.639, "dopants": {"Ce": {"effective_coordination_number": 5.37, "oxygen_bond_angstrom": 2.277, "share_of_its_oxygens_on_Si": 0.15, "share_of_its_oxygens_on_Hf": 0.69}, "Pb": {"effective_coordination_number": 3.5, "oxygen_bond_angstrom": 2.394, "share_of_its_oxygens_on_Si": 0.33, "share_of_its_oxygens_on_Hf": 0.61}}, "Si_O_Si_bridges": 45, "oxygens_on_one_Si": 6, "O_O_bonds": 0}, "structure_from_the_learned_potentials": {"cell_angstrom": [10.5, 10.5, 30.0], "elements": "O Si O O Si O O O Si O O O Si Si O O Si O O Si Si Si O O O O O O O Si Si O O Si O Si Si O Si O O O O O O O Si O O Si O Si O Si O Si O O O Si O O O Si O O Si Si O O O O O O Hf O O Hf O Hf O Hf O O Hf O O O O O O Hf O O Hf Hf O O Hf O Hf O O O O O O Hf Hf Hf O Hf O Hf Hf O Hf O O O O Hf O O O Hf Hf O O Hf O O O Hf O O Hf O O O Hf O O O Pb Ce Pb Pb O Pb O O Pb Ce O O Pb O O O O O", "tags": "111010011110011110000000011011011100110100001000111110100110100100001011222122221211212122112121111122112111112221121122112212211222121112221221111111111111111111", "positions_angstrom": [[1.302, 1.997, 14.898], [8.284, 0.284, 11.693], [5.978, 6.177, 9.375], [5.727, 4.44, 7.519], [3.411, 8.871, 11.272], [9.86, 3.636, 6.119], [4.069, 10.345, 7.858], [8.773, 7.682, 10.931], [1.896, 2.445, 13.462], [6.916, 3.841, 9.905], [3.148, 8.077, 12.627], [3.89, 1.062, 5.515], [5.192, 7.603, 6.303], [5.505, 0.689, 11.392], [1.012, 4.709, 10.241], [3.167, 5.85, 9.43], [1.547, 6.049, 9.494], [2.062, 2.992, 5.868], [9.553, 6.292, 6.277], [6.739, 4.906, 8.676], [4.602, 10.347, 6.312], [10.162, 10.208, 6.745], [0.714, 2.523, 8.055], [4.682, 3.587, 5.431], [3.867, 2.398, 7.774], [8.961, 0.014, 13.121], [2.085, 1.148, 12.475], [0.279, 1.008, 5.948], [8.026, 1.856, 11.51], [8.658, 8.77, 9.596], [3.622, 2.554, 6.154], [0.966, 7.27, 10.44], [4.326, 10.127, 11.682], [9.5, 9.14, 13.819], [6.201, 0.14, 6.48], [4.479, 6.776, 9.147], [10.279, 7.364, 11.574], [8.919, 2.338, 9.168], [4.22, 1.172, 8.8], [3.02, 1.376, 9.882], [7.399, 4.626, 5.543], [4.439, 8.884, 5.605], [8.222, 4.952, 7.99], [5.248, 6.187, 5.508], [5.522, 1.101, 9.773], [1.017, 6.368, 7.985], [5.783, 4.693, 5.926], [9.318, 7.638, 8.613], [10.399, 5.934, 12.342], [0.17, 4.489, 11.625], [2.05, 9.635, 10.749], [1.964, 0.752, 10.905], [0.532, 1.404, 10.496], [8.778, 4.847, 6.443], [6.79, 10.145, 11.643], [7.301, 9.563, 6.983], [8.658, 9.953, 6.204], [0.976, 3.539, 12.641], [0.044, 8.488, 12.715], [10.303, 7.266, 7.369], [5.433, 1.857, 12.435], [10.142, 0.188, 8.299], [4.367, 7.405, 7.674], [8.215, 3.038, 10.435], [7.586, 9.566, 8.585], [0.325, 8.695, 6.715], [10.347, 1.604, 9.066], [0.586, 2.57, 6.44], [5.216, 6.594, 14.62], [6.732, 8.081, 6.58], [9.117, 10.058, 10.504], [4.271, 7.993, 10.209], [8.779, 9.438, 22.555], [5.28, 6.715, 22.754], [1.781, 8.189, 24.14], [5.343, 5.276, 18.746], [3.522, 1.793, 24.563], [0.027, 0.353, 23.033], [5.273, 4.186, 22.557], [0.027, 5.602, 23.04], [8.662, 5.193, 18.848], [5.282, 8.188, 24.144], [3.753, 5.34, 20.862], [1.911, 10.412, 18.627], [7.028, 0.351, 23.041], [7.02, 8.143, 20.739], [7.026, 1.791, 24.569], [2.004, 7.37, 14.941], [0.03, 9.484, 24.507], [1.778, 6.714, 22.752], [7.103, 6.485, 17.029], [5.273, 9.313, 20.4], [1.776, 1.465, 22.748], [0.222, 8.189, 20.293], [8.774, 2.938, 24.144], [3.634, 6.581, 19.318], [3.54, 0.194, 20.845], [3.596, 6.771, 17.163], [5.222, 5.883, 16.511], [4.626, 2.552, 19.343], [1.774, 2.937, 24.141], [7.033, 9.484, 24.517], [2.13, 2.564, 17.938], [1.541, 4.671, 15.897], [3.529, 7.045, 24.563], [3.291, 8.204, 20.385], [5.28, 10.478, 18.744], [5.308, 4.018, 20.424], [8.792, 9.331, 20.422], [1.609, 6.422, 16.62], [0.026, 1.79, 24.565], [3.528, 5.602, 23.038], [8.779, 6.715, 22.753], [1.739, 9.614, 20.475], [3.578, 1.124, 18.449], [8.777, 1.468, 22.751], [10.326, 6.542, 19.278], [7.308, 2.784, 17.263], [3.532, 9.487, 24.515], [0.031, 7.042, 24.568], [10.261, 6.928, 17.137], [8.79, 3.92, 20.468], [5.285, 9.435, 22.558], [5.278, 1.464, 22.755], [7.03, 2.898, 20.431], [8.781, 8.188, 24.141], [7.027, 5.6, 23.042], [10.291, 5.34, 20.87], [5.314, 7.782, 18.98], [3.527, 0.351, 23.038], [7.017, 4.233, 24.518], [1.784, 9.436, 22.554], [9.448, 2.486, 19.344], [5.274, 2.939, 24.143], [7.006, 5.372, 20.884], [8.773, 10.298, 18.628], [6.969, 6.661, 19.307], [8.768, 4.187, 22.56], [7.032, 7.041, 24.569], [1.774, 4.186, 22.558], [2.723, 3.029, 16.084], [0.02, 4.233, 24.514], [3.523, 4.236, 24.515], [7.066, 0.126, 20.809], [8.576, 4.517, 16.716], [8.491, 8.661, 16.753], [0.126, 1.315, 17.832], [5.522, 2.177, 14.695], [10.486, 0.112, 20.933], [2.114, 9.525, 14.509], [3.318, 3.066, 13.943], [9.191, 4.05, 11.206], [3.135, 6.013, 13.55], [7.112, 1.393, 18.774], [8.643, 7.782, 18.958], [1.722, 6.17, 18.728], [6.432, 7.675, 13.054], [3.934, 1.355, 16.456], [10.31, 9.45, 15.167], [7.199, 9.945, 16.4], [4.51, 4.12, 16.074], [8.27, 8.143, 14.207]]}, "structure_after_r2SCAN": {"cell_angstrom": [10.5, 10.5, 30.0], "elements": "O Si O O Si O O O Si O O O Si Si O O Si O O Si Si Si O O O O O O O Si Si O O Si O Si Si O Si O O O O O O O Si O O Si O Si O Si O Si O O O Si O O O Si O O Si Si O O O O O O Hf O O Hf O Hf O Hf O O Hf O O O O O O Hf O O Hf Hf O O Hf O Hf O O O O O O Hf Hf Hf O Hf O Hf Hf O Hf O O O O Hf O O O Hf Hf O O Hf O O O Hf O O Hf O O O Hf O O O Pb Ce Pb Pb O Pb O O Pb Ce O O Pb O O O O O", "tags": "111010011110011110000000011011011100110100001000111110100110100100001011222122221211212122112121111122112111112221121122112212211222121112221221111111111111111111", "positions_angstrom": [[1.119, 1.893, 14.823], [8.287, 0.292, 11.686], [5.984, 6.182, 9.349], [5.727, 4.44, 7.519], [3.425, 8.899, 11.255], [9.86, 3.636, 6.119], [4.069, 10.345, 7.858], [8.795, 7.706, 10.92], [1.702, 2.405, 13.4], [6.862, 3.795, 9.862], [3.139, 8.162, 12.636], [3.89, 1.062, 5.515], [5.192, 7.603, 6.303], [5.512, 0.749, 11.393], [1.0, 4.702, 10.229], [3.168, 5.843, 9.405], [1.548, 6.042, 9.494], [2.062, 2.992, 5.868], [9.553, 6.292, 6.277], [6.739, 4.906, 8.676], [4.602, 10.347, 6.312], [10.162, 10.208, 6.745], [0.714, 2.523, 8.055], [4.682, 3.587, 5.431], [3.867, 2.398, 7.774], [8.902, -0.076, 13.122], [2.038, 1.103, 12.451], [0.279, 1.008, 5.948], [8.123, 1.886, 11.531], [8.668, 8.782, 9.604], [3.622, 2.554, 6.154], [0.98, 7.262, 10.434], [4.338, 10.159, 11.649], [9.542, 9.071, 13.791], [6.201, 0.14, 6.48], [4.479, 6.776, 9.147], [10.288, 7.373, 11.565], [8.91, 2.326, 9.149], [4.22, 1.172, 8.8], [3.016, 1.387, 9.867], [7.399, 4.626, 5.543], [4.439, 8.884, 5.605], [8.222, 4.952, 7.99], [5.248, 6.187, 5.508], [5.524, 1.142, 9.753], [1.017, 6.368, 7.985], [5.783, 4.693, 5.926], [9.318, 7.638, 8.613], [10.391, 5.935, 12.32], [0.08, 4.498, 11.572], [2.079, 9.632, 10.661], [1.962, 0.737, 10.878], [0.534, 1.398, 10.481], [8.778, 4.847, 6.443], [6.794, 10.197, 11.559], [7.301, 9.563, 6.983], [8.658, 9.953, 6.204], [0.711, 3.419, 12.568], [0.112, 8.517, 12.67], [10.303, 7.266, 7.369], [5.462, 1.884, 12.458], [10.142, 0.188, 8.299], [4.367, 7.405, 7.674], [8.186, 3.036, 10.406], [7.586, 9.566, 8.585], [0.325, 8.695, 6.715], [10.347, 1.604, 9.066], [0.586, 2.57, 6.44], [4.9, 6.505, 14.521], [6.732, 8.081, 6.58], [9.13, 10.082, 10.489], [4.288, 7.967, 10.236], [8.453, 9.543, 22.361], [4.953, 6.82, 22.56], [1.454, 8.294, 23.946], [5.055, 5.339, 18.582], [3.195, 1.899, 24.37], [-0.3, 0.458, 22.84], [4.946, 4.291, 22.364], [-0.3, 5.707, 22.847], [8.338, 5.247, 18.674], [4.956, 8.294, 23.951], [3.422, 5.42, 20.662], [1.575, 10.39, 18.429], [6.701, 0.456, 22.847], [6.723, 8.235, 20.536], [6.699, 1.896, 24.375], [1.792, 7.329, 14.79], [-0.297, 9.59, 24.313], [1.451, 6.82, 22.558], [6.832, 6.494, 16.839], [4.969, 9.366, 20.215], [1.45, 1.57, 22.554], [-0.14, 8.275, 20.114], [8.447, 3.043, 23.951], [3.317, 6.671, 19.139], [3.184, 0.321, 20.59], [3.293, 6.704, 16.996], [4.939, 5.823, 16.406], [4.401, 2.61, 19.192], [1.448, 3.042, 23.947], [6.706, 9.59, 24.323], [1.856, 2.567, 17.839], [1.266, 4.602, 15.873], [3.203, 7.15, 24.37], [3.002, 8.298, 20.221], [5.008, 10.537, 18.573], [4.995, 4.124, 20.276], [8.467, 9.442, 20.201], [1.291, 6.397, 16.447], [-0.3, 1.895, 24.371], [3.201, 5.707, 22.845], [8.452, 6.821, 22.559], [1.388, 9.651, 20.292], [3.249, 1.15, 18.449], [8.45, 1.573, 22.558], [9.997, 6.616, 19.092], [7.003, 2.779, 16.966], [3.205, 9.592, 24.322], [-0.296, 7.148, 24.374], [9.906, 6.871, 16.934], [8.497, 4.009, 20.302], [4.958, 9.541, 22.365], [4.951, 1.569, 22.561], [6.724, 3.014, 20.306], [8.454, 8.294, 23.948], [6.7, 5.706, 22.848], [9.985, 5.42, 20.672], [5.005, 7.847, 18.791], [3.2, 0.456, 22.844], [6.691, 4.338, 24.325], [1.457, 9.541, 22.36], [9.08, 2.564, 19.137], [4.947, 3.044, 23.95], [6.686, 5.475, 20.704], [8.276, 10.352, 18.33], [6.666, 6.735, 19.121], [8.442, 4.293, 22.367], [6.705, 7.146, 24.376], [1.448, 4.291, 22.364], [2.515, 2.992, 15.968], [-0.307, 4.338, 24.321], [3.196, 4.341, 24.322], [6.755, 0.232, 20.634], [8.322, 4.59, 16.516], [8.224, 8.607, 16.534], [-0.164, 1.368, 17.654], [5.462, 2.037, 14.924], [10.149, 0.208, 20.699], [2.089, 9.516, 14.531], [3.044, 3.16, 13.865], [9.094, 4.174, 11.074], [2.963, 5.999, 13.362], [6.753, 1.544, 18.693], [8.336, 7.86, 18.743], [1.397, 6.362, 18.56], [6.176, 8.196, 13.528], [3.699, 1.329, 16.425], [10.264, 9.452, 15.179], [6.707, 9.465, 15.619], [4.323, 4.027, 15.988], [8.444, 7.932, 14.147]]}, "run_times": ["melt and quench of 2 cells with the learned potential PET-MAD, 64 runs (162 atoms): 2,190 to 7,304 s each on 4 vCPUs (AMD EPYC, Intel Xeon).", "r²SCAN relaxation, 128 runs (162 atoms): 320 to 14,587 s each on 16 vCPUs (AMD EPYC, Intel Xeon).", "HSE06 single point, 3 runs (162 atoms): 591 to 923 s each on 16 vCPUs (AMD EPYC)."]}